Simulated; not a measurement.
{"series": "The residual resistivity of metals with Nb on sites of the host, about 6 for each 100 of all the crystal's sites", "what_changes": "the host", "about": "These values are gathered from the members' own records, and the series may have further members that aren't given here. A pair of members is compared in the methods that have both. The methods disagree on it if two put it in opposite orders, each by more than any stated margin, and it's otherwise too close to tell if one is within that margin. Signs are counted likewise. A percentage is null where the mean size is within the margin. Agreement between methods doesn't show that they're right.", "quantities": [{"quantity": "the residual resistivity, in µΩ·cm", "methods_and_checks": ["The Kubo–Greenwood formula on plane-wave DFT in VASP, with our own extrapolation from an added scattering rate η to none, in three random supercells of about 200 sites, with their atoms at rest after relaxations by a learned potential and then PBEsol. The cells' scatter leaves a value unsure by several per cent or more, in all the methods alike, so close members' order is unsure. We didn't calculate whether a crystal would hold so much disorder. We compared about 680 of our results with about 3 defects for each 100 sites, in PBEsol, with the dilute limit by another method and program, which they needn't match exactly. In hosts with ample carriers, about 530 defects with no spin gave a median of 0.99 times that limit, with four fifths between 0.78 and 1.22 times, and all between 0.3 and 2.5. Another 70 weak scatterers, whose limit is under 5 µΩ·cm, gave 0.8 to 2.3 times, and 34 that were run with spin 0.2 to 1.9. In semimetals and other hosts with few carriers, 46 gave 0.1 to 3.3 times. That leaves out the cases that we call unresolved and ten whose guests lay in another place, and no larger amount was compared. The functionals share these errors, so their spread is no bound on them. This method narrowly passed its lab check on crystals. r²SCAN (or PBEsol, for three with moments) was off by a factor of 1.32 on average, where our limit for passing is 1.35, against the measured residual resistivities of 21 crystals with 2 to 26% of vacancies or solutes. It gave 0.6 to 1.3 times the measured value, but 3.5 times for one nitride whose perfect crystal is unstable. It put in the right order all ten pairs that differ only in amount, and whose measured values differ by over 20%. None had interstitials or exchanged atoms, and none was of NiAl, TiN, Ru, Mo, Rh or Ir."], "members": [{"member": "Cu (fcc), with 5.8 for each 100 of all its sites", "r²SCAN": 89.1, "PBEsol": 88.7, "LDA": 88.4}, {"member": "Al (fcc), with 5.8 for each 100 of all its sites", "r²SCAN": 43.3, "PBEsol": 41.8, "LDA": 41.5}, {"member": "Ir (fcc), with 5.8 for each 100 of all its sites", "note": "Spin–orbit coupling, which these values lack, raised the resistivity of a lone defect of their sort by 23% in our other runs.", "r²SCAN": 17.1, "PBEsol": 16.0, "LDA": 16.0}, {"member": "Mo (bcc), with 6.0 for each 100 of all its sites", "note": "In PBEsol and LDA a higher range of η moves the value by over 20%.", "r²SCAN": 2.0, "PBEsol": 1.9, "LDA": 1.8}, {"member": "Rh (fcc), with 5.8 for each 100 of all its sites", "r²SCAN": 15.1, "PBEsol": 14.7, "LDA": 14.6}, {"member": "Ru (hcp), with 6.2 for each 100 of all its sites", "r²SCAN": 16.4, "PBEsol": 16.1, "LDA": 15.9}, {"member": "Ta (bcc), with 6.0 for each 100 of all its sites", "note": "Spin–orbit coupling, which these values lack, raised the resistivity of a lone defect of their sort by 37% in our other runs.", "r²SCAN": 0.99, "PBEsol": 0.91, "LDA": 0.83}, {"member": "W (bcc), with 6.0 for each 100 of all its sites", "note": "In r²SCAN, PBEsol and LDA a higher range of η moves the value by over 20%. Spin–orbit coupling, which these values lack, raised the resistivity of a lone defect of their sort by 45% in our other runs.", "r²SCAN": 1.5, "PBEsol": 1.5, "LDA": 1.5}], "agreement": {"margin": 2.0, "all methods": {"on_each_member's_sign": {"agree": 5, "disagree": 0, "too_close_to_tell": 3}, "on_each_pair's_order": {"agree": 22, "disagree": 0, "too_close_to_tell": 6}}, "PBEsol against r²SCAN": {"on_each_member's_sign": {"agree": 5, "disagree": 0, "too_close_to_tell": 3}, "on_each_pair's_order": {"agree": 22, "disagree": 0, "too_close_to_tell": 6}, "mean_difference": -0.485, "mean_absolute_difference_as_percent_of_the_mean_size": 2.1, "mean_absolute_difference_in_changes_between_members_as_percent_of_their_mean_size": 1.9}, "LDA against r²SCAN": {"on_each_member's_sign": {"agree": 5, "disagree": 0, "too_close_to_tell": 3}, "on_each_pair's_order": {"agree": 22, "disagree": 0, "too_close_to_tell": 6}, "mean_difference": -0.62, "mean_absolute_difference_as_percent_of_the_mean_size": 2.7, "mean_absolute_difference_in_changes_between_members_as_percent_of_their_mean_size": 2.2}}}]}